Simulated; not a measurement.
{"formula": "CePuBr4", "space_group": "P2/m", "property": "band gap", "method": {"name": "HSE06, without phonons or spin–orbit coupling", "program": "dft", "known_error": "In our tests HSE06 left no gap in two magnets that are measured to have one of about 1 eV or more."}, "notes": ["The calculation keeps the crystal's symmetry, so it could miss a gap that needs orbitals or charges to order, or atoms to pair.", "The remaining notes are on the crystal's structure and ground state.", "r²SCAN leaves the 4f electron of trivalent Ce at the Fermi level, which can make an insulator a metal. A partly filled 4f shell has several states in r²SCAN, and a calculation can end in one that is up to 0.1 eV per atom above the lowest.", "A partly filled 5f shell has several states in r²SCAN, and a calculation can end in one that is up to 0.1 eV per atom above the lowest, with another gap and another ranking of the magnetic orders. In our tests, r²SCAN's volumes for metals with moments on plutonium ran from 6% too small to 10% too large.", "The ground state's moments on plutonium are the spins alone, without the orbital moments that spin–orbit coupling brings. The real moments on plutonium, and their order, may be quite different, and in many such metals they vanish.", "Spin–orbit coupling, which is left out, splits the 5f bands of plutonium, and DFT can miss strong correlation in them, so the real states at the Fermi level may be quite different.", "Without a U, r²SCAN+rVV10 can turn an insulating oxide or halide with moments into a metal.", "r²SCAN+rVV10 can give a metal moments that are too large, or that the real one lacks, and can choose the wrong order."], "caution": "The crystal's structure or ground state is in some doubt; see the notes after the results.", "structure": {"cell": {"a": 6.988, "b": 4.073, "c": 6.755, "beta": 89.77}, "sites": [["Ce", "1a", 0, 0, 0], ["Pu", "1e", 0.5, 0.5, 0], ["Br", "2m", 0.3369, 0, 0.2718], ["Br", "2n", 0.1703, 0.5, 0.7243]], "relaxed_in": "r²SCAN+rVV10", "starting_structure": "a calculated one from the Alexandria database"}, "values": {"band_gap_eV": 0.0}, "ground_state": {"method": "r²SCAN+rVV10", "program": "dft", "energy_above_hull_meV_per_atom": 78, "band_gap_eV": 0.0, "magnetic_order": "antiferromagnetic", "kind_of_order_is_decided_in_this_method": false}, "notes_on_the_results": {"notes": ["The remaining notes are on the crystal's structure and ground state.", "The crystal's relaxation moved far from the starting structure.", "Started from a learned potential's guess instead, DFT relaxes the crystal into another form, with space group P2/m and 32.09 Å³ per atom, which is 19 meV per atom lower, and which the energy above the hull doesn't count.", "A further run with spin–orbit coupling ended with markedly other moments than the ground state's, which may or may not be the coupling's doing."]}, "run_times": {"this_property": ["HSE06 single point with band energies, 2 runs (12 atoms, 40 k-points, bands at 7 k-points, spin-polarised): 8.4 to 45 min each on 32 vCPUs (Intel Xeon).", "PBEsol+U single point, 3 runs (12 atoms, 8 k-points, spin-polarised): 11 s to 2.2 min each on 4 vCPUs (Intel Xeon), summing to 3.0 min.", "PBEsol+U search for the lowest filling of the orbitals (12 atoms, 8 k-points, spin-polarised, light settings): 62 s on 4 vCPUs (Intel Xeon).", "HSE06 single point with band energies, with its SCF unconverged, 4 runs (12 atoms, 40 k-points, bands at 7 k-points, spin-polarised): 2.2 to 3.8 min each on 32 vCPUs (Intel Xeon), summing to 12 min.", "Together these used 35 vCPU-hours."]}}